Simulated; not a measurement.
{"formula": "Ni3Cu", "space_group": "Pnma", "property": "electric field gradients and quadrupole couplings", "method": {"name": "r²SCAN", "program": "our DFT code", "known_error": "In our tests on 74 crystals, none a known magnet or with a U, 83 quadrupole couplings lay typically 10% from the measured ones, but small ones can be far off, and in four salts with nearly degenerate d orbitals Fe's Mössbauer splittings were mostly 1.6 to 3 times too large."}, "notes": ["The gradients are for atoms at rest. Vzz is the tensor's principal value of largest size. A coupling is the size of eQVzz/h, for the isotope's tabulated quadrupole moment Q (Stone, IAEA, INDC(NDS)-0833, 2021). A site's number counts its element's sites in the structure's order.", "The gradients are those of the magnetic state, whose order, uneven filling of the orbitals or slight distortion can give a site a gradient or an asymmetry that the structure's symmetry forbids. Where it makes a site's atoms differ, the largest is given. An NQR line leaves out the hyperfine field of that order, which would split it.", "The remaining notes are on the crystal's structure and ground state.", "r²SCAN can give a metal moments that are too large, or that the real one lacks, and can choose the wrong order."], "caution": "Some of these results are doubtful; see the notes after them.", "structure": {"cell": {"a": 4.269, "b": 8.121, "c": 4.949}, "sites": [["Ni", "4c", 0.0841, 0.25, 0.1324], ["Ni", "8d", 0.2465, 0.5017, 0.8769], ["Cu", "4c", 0.0825, 0.25, 0.6279]], "relaxed_in": "r²SCAN", "starting_structure": "a calculated one from the Alexandria database"}, "values": {"sites": {"Ni1": {"Vzz_1e21_V_per_m2": -2.76, "asymmetry": 0.26, "isotope": "61Ni", "quadrupole_coupling_size_MHz": 10.8, "highest_NQR_line_MHz": 5.48}, "Ni2": {"Vzz_1e21_V_per_m2": -2.21, "asymmetry": 0.43, "isotope": "61Ni", "quadrupole_coupling_size_MHz": 8.64, "highest_NQR_line_MHz": 4.45}, "Cu": {"Vzz_1e21_V_per_m2": 0.34, "asymmetry": 0.01, "Vzz_axis": "along a", "isotope": "63Cu", "quadrupole_coupling_size_MHz": 1.83, "highest_NQR_line_MHz": 0.913}}}, "ground_state": {"method": "r²SCAN", "program": "our DFT code", "energy_above_hull_meV_per_atom": 57, "magnetic_order": "ferromagnetic"}, "notes_on_the_results": {"notes": ["At Cu, a coarser mesh of k-points changes the gradient by 10%.", "Among the atoms of Cu, Vzz lies along 2 different directions.", "By Löwdin's projections, Cu's d orbitals hold 9.76 electrons, and dxy + dx²−y² − (dxz + dyz)/2 − dz² is 0.00, with z along the axis of Vzz. These counts move charge from anions to cations, so they compare only between sites with like neighbours, and to about 0.03 electron. A positive imbalance makes Vzz more positive, but uneven p orbitals, which aren't counted, often outweigh it.", "The gradient at Ni1 and Ni2 is less sure than the known error says. In our repeats of gradients over 0.3 × 10²¹ V/m² that passed our other checks, our DFT code's and VASP's sizes differed by over a quarter at 17 of 48 sites of Ni and 12 of 44 of Ir, against 4% of all others.", "At Ni1 and Ni2, a coarser mesh of k-points may change the gradient by up to a quarter, or by 0.04 × 10²¹ V/m² where it is small.", "The remaining notes are on the crystal's structure and ground state.", "Another structure of this formula, one from Alexandria in space group R-3m, lies 31 meV per atom below the crystal."]}, "run_times": {"this_property": ["Our DFT code, r²SCAN single point with electric field gradients, 2 runs (16 atoms, spin-polarised): 82 s (480 k-points) and 1.9 min (1,080 k-points) on 16 vCPUs (AMD EPYC).", "Our DFT code, r²SCAN single point (16 atoms, 480 k-points, spin-polarised): 2.8 min on 16 vCPUs (Intel Xeon).", "Together these used 96 vCPU-minutes."]}}